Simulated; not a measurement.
{"material": "amorphous Zr₃₉Hf₃₅Al₂₆ oxide", "family": "amorphous high-κ oxides", "design": {"base": "Hf", "second": "Al", "second_percent": 26, "third": "Zr", "third_percent": 39, "fourth": null, "fourth_percent": 0, "nitrogen": 0}, "nominal_atomic_percent": {"Al": 9.06, "Hf": 12.2, "O": 65.16, "Zr": 13.59}, "method": "One cell of this glass, which learned potentials quenched from the melt and DFT then relaxed. One cell's values scatter about the glass's. Springs kept the hot anions from pairing. So fast a quench leaves more disorder than a real glass has, and the composition may really crystallise or unmix. VASP then calculated the cells in r²SCAN+rVV10 at one k-point, without spin. A cell counts as relaxed if no force is over 0.15 eV/Å. A learned potential proposes how the ions follow a strain or a field, and directions in which it slides are pinned. That can leave one cell's modulus a fifth too high. The moduli are Voigt's averages, an upper bound. Neighbours are counted within 1.32 times the cation's usual distance to its three nearest anions, and their means are over the cations. The mean bond length averages each kind of bond's median. The formation energy is from the elements' crystals and molecules, whose runs had their own cutoff and k-meshes, with no correction. The electrons' responses are plain r²SCAN's. The spectrum is of independent electrons on a finer mesh, with the empty bands raised by HSE06's shift. Tauc's line is fitted where α is 30,000 to 200,000 per cm, and no gap is given where it ends well below the cells' lowest transitions. The index is at 633 nm, from ε∞ in a finite field, with that spectrum's dispersion.", "check_against_measurements": {"summary": "Against measurements on dense films and bulk glasses of oxides and oxynitrides, this method's mean error, and its root-mean-square error in a change, were: density 1% low and 5% (45 cases); Young's modulus 18% low and 21% (29 cases); index 1% high and 3% (34 cases); dielectric constant κ 3% low and 37% (76 cases); Tauc gap 13% low and 23% (31 cases, and 1 with no value). Over amorphous materials of all sorts, they were 1% high and 2% for 50 bond lengths, and 1% high and 13% for 53 coordination numbers. No formation energy or thermal conductivity was compared.", "properties": {"density": {"bar": "met", "least_change_taken_as_resolved": "12%"}, "Young's modulus": {"bar": "missed, with an error in a change of 21% (23% among films), against a bar of 11% and 64% for predicting no change", "least_change_taken_as_resolved": "26%"}, "refractive index": {"bar": "missed, with an error in a change of 4.1% among films, against a bar of 3.5% and 19% for predicting no change", "least_change_taken_as_resolved": "7%"}, "dielectric constant κ": {"bar": "missed, with an error in a change of 37% (45% among films), against a bar of 15% and 90% for predicting no change", "least_change_taken_as_resolved": "57%"}, "Tauc gap": {"bar": "missed, with an error in a change of 23%, against a bar of 9% and 39% for predicting no change", "least_change_taken_as_resolved": "26%"}, "mean bond length": {"bar": "missed, with an error in a change of 2.7% among films, against a bar of 2% and 22% for predicting no change", "least_change_taken_as_resolved": "4%"}, "mean coordination number": {"bar": "missed, with an error in a change of 13% (15% among films), against a bar of 10% and 69% for predicting no change", "least_change_taken_as_resolved": "17%"}}}, "known_limit": "In the comparison with measurements, five of nine films with much La or Zr had a calculated κ of 1.6 to 1.8 times the measured one, though two of LaLuO₃ had a third too little. So a rise in κ that comes from adding either may not be real.", "atoms_in_the_cell": {"Al": 10, "Hf": 12, "O": 67, "Zr": 14}, "density_g_per_cm3": 6.42, "youngs_modulus_gpa": 157.799, "mean_coordination": 6.056, "mean_bond_length_angstrom": 2.048, "formation_energy_ev_per_atom": -3.569, "static_dielectric_constant": 17.755, "refractive_index": 2.038, "tauc_gap_ev": 5.191, "bulk_modulus_gpa": 117.992, "shear_modulus_gpa": 61.78, "electronic_dielectric_constant": 4.036, "hse06_gap_between_levels_at_gamma_ev": 4.931, "failures": [], "structure_from_the_learned_potential": {"cubic_cell_side_angstrom": 10.72, "positions_angstrom": {"Al": [[6.185, 9.682, 7.012], [9.237, 5.805, 10.108], [2.628, 4.217, 8.102], [0.274, 5.007, 5.774], [7.034, 7.241, 4.578], [0.758, 4.277, 10.276], [8.813, 7.782, 2.321], [0.269, 10.645, 1.739], [0.681, 2.385, 7.641], [5.863, 4.57, 9.185]], "Hf": [[3.373, 6.407, 10.11], [2.654, 8.904, 1.69], [2.472, 1.575, 10.603], [2.202, 7.753, 7.263], [6.235, 1.341, 5.091], [10.111, 8.145, 5.395], [3.669, 0.706, 7.228], [7.868, 7.262, 7.58], [5.346, 4.32, 6.399], [8.343, 3.785, 7.628], [3.035, 2.677, 4.907], [9.269, 0.111, 7.337]], "O": [[2.672, 3.025, 2.924], [8.902, 5.568, 8.275], [6.739, 8.731, 8.635], [10.24, 7.595, 3.464], [3.394, 10.562, 0.705], [6.159, 10.124, 0.371], [2.466, 7.279, 3.153], [5.587, 7.375, 3.334], [7.858, 6.15, 3.098], [0.832, 8.533, 8.422], [4.147, 2.491, 0.36], [0.966, 2.46, 4.758], [9.904, 6.837, 1.146], [9.268, 3.732, 2.547], [0.889, 4.188, 7.228], [5.203, 5.629, 10.407], [4.35, 5.288, 2.209], [7.147, 3.352, 9.334], [2.906, 6.026, 8.033], [7.292, 7.904, 1.175], [4.759, 2.254, 6.255], [6.094, 5.479, 4.861], [7.708, 5.405, 0.228], [7.914, 2.059, 4.124], [2.783, 0.67, 5.183], [0.314, 5.966, 9.729], [9.027, 10.57, 9.282], [6.485, 8.105, 6.173], [8.924, 7.659, 9.653], [0.73, 4.949, 3.994], [3.153, 9.522, 6.997], [0.955, 1.538, 1.194], [9.171, 8.787, 7.149], [4.076, 9.527, 3.085], [1.916, 7.147, 0.678], [3.607, 7.46, 5.582], [2.512, 4.544, 9.923], [6.365, 0.205, 3.303], [4.946, 2.471, 3.877], [4.443, 8.103, 0.834], [9.566, 10.227, 5.015], [0.474, 0.713, 6.879], [9.337, 9.667, 1.621], [1.263, 9.081, 5.446], [3.574, 4.621, 5.347], [8.507, 6.838, 5.618], [10.318, 1.071, 3.095], [8.168, 1.384, 1.317], [2.937, 0.423, 9.075], [5.296, 0.006, 8.253], [7.731, 8.758, 3.516], [2.512, 2.488, 7.183], [7.034, 3.264, 6.1], [9.695, 3.964, 10.373], [3.477, 8.159, 9.124], [7.394, 0.303, 6.572], [6.473, 5.462, 7.713], [0.624, 6.703, 6.176], [0.997, 9.533, 0.544], [1.116, 2.615, 9.398], [4.477, 3.979, 8.235], [5.088, 10.386, 5.681], [0.961, 4.484, 1.364], [1.469, 10.066, 3.028], [6.584, 3.909, 2.006], [9.539, 2.261, 7.738], [9.334, 4.319, 5.647]], "Zr": [[0.668, 0.369, 4.799], [8.021, 4.177, 4.118], [3.284, 9.364, 4.902], [8.392, 0.288, 3.054], [0.762, 6.26, 2.415], [0.518, 3.02, 2.773], [7.862, 9.357, 10.272], [4.463, 9.759, 9.876], [6.337, 6.041, 1.54], [4.555, 3.289, 2.082], [4.017, 6.228, 4.056], [8.134, 3.237, 0.687], [5.887, 9.204, 2.267], [0.257, 7.969, 10.155]]}}, "structure_relaxed_by_dft": {"cubic_cell_side_angstrom": 10.718, "positions_angstrom": {"Al": [[6.184, 9.683, 7.007], [9.235, 5.808, 10.118], [2.629, 4.214, 8.1], [0.267, 5.01, 5.775], [7.025, 7.236, 4.576], [0.759, 4.28, 10.275], [8.801, 7.761, 2.32], [0.269, 10.644, 1.736], [0.675, 2.384, 7.639], [5.855, 4.554, 9.186]], "Hf": [[3.364, 6.409, 10.114], [2.653, 8.899, 1.684], [2.484, 1.576, 10.605], [2.213, 7.754, 7.261], [6.239, 1.344, 5.095], [10.108, 8.14, 5.399], [3.668, 0.717, 7.223], [7.866, 7.262, 7.584], [5.344, 4.319, 6.396], [8.348, 3.797, 7.61], [3.035, 2.681, 4.904], [9.274, 0.105, 7.343]], "O": [[2.679, 3.029, 2.916], [8.905, 5.574, 8.279], [6.741, 8.738, 8.634], [10.235, 7.596, 3.459], [3.393, 10.557, 0.704], [6.155, 10.124, 0.382], [2.461, 7.277, 3.148], [5.58, 7.376, 3.337], [7.854, 6.163, 3.096], [0.841, 8.534, 8.426], [4.169, 2.486, 0.356], [0.967, 2.454, 4.746], [9.887, 6.819, 1.138], [9.276, 3.747, 2.553], [0.881, 4.184, 7.224], [5.193, 5.613, 10.407], [4.346, 5.295, 2.209], [7.147, 3.345, 9.332], [2.904, 6.023, 8.037], [7.285, 7.905, 1.168], [4.752, 2.258, 6.246], [6.082, 5.495, 4.872], [7.698, 5.403, 0.223], [7.926, 2.051, 4.128], [2.779, 0.674, 5.182], [0.315, 5.968, 9.722], [9.057, 10.552, 9.29], [6.485, 8.108, 6.172], [8.912, 7.662, 9.649], [0.748, 4.95, 4.006], [3.156, 9.524, 6.994], [0.964, 1.535, 1.2], [9.188, 8.778, 7.154], [4.072, 9.532, 3.076], [1.907, 7.152, 0.671], [3.593, 7.462, 5.578], [2.514, 4.537, 9.925], [6.369, 0.204, 3.319], [4.95, 2.477, 3.883], [4.44, 8.082, 0.835], [9.559, 10.219, 5.015], [0.477, 0.714, 6.876], [9.333, 9.659, 1.607], [1.256, 9.079, 5.451], [3.567, 4.623, 5.356], [8.5, 6.837, 5.619], [10.317, 1.064, 3.087], [8.179, 1.388, 1.322], [2.961, 0.437, 9.076], [5.296, 0.008, 8.239], [7.727, 8.76, 3.505], [2.509, 2.494, 7.173], [7.032, 3.256, 6.098], [9.696, 3.965, 10.373], [3.489, 8.157, 9.115], [7.401, 0.293, 6.576], [6.479, 5.451, 7.717], [0.621, 6.703, 6.184], [1.003, 9.537, 0.547], [1.116, 2.608, 9.395], [4.475, 3.97, 8.227], [5.083, 10.394, 5.678], [0.963, 4.484, 1.363], [1.471, 10.059, 3.033], [6.589, 3.917, 2.026], [9.53, 2.256, 7.737], [9.326, 4.325, 5.651]], "Zr": [[0.666, 0.367, 4.795], [8.016, 4.174, 4.098], [3.274, 9.374, 4.9], [8.396, 0.27, 3.069], [0.756, 6.255, 2.419], [0.521, 3.013, 2.765], [7.864, 9.364, 10.289], [4.47, 9.76, 9.863], [6.318, 6.056, 1.522], [4.561, 3.287, 2.084], [4.009, 6.225, 4.061], [8.121, 3.234, 0.668], [5.879, 9.21, 2.277], [0.245, 7.975, 10.151]]}}, "run_times": ["melt and quench on the learned potential PET-MAD-S 1.6 (with VASP's single points, to correct its pressure), 6 runs (98 to 103 atoms): 6,511 to 8,681 s each on 4 vCPUs (AMD EPYC).", "r²SCAN+rVV10 relaxation in VASP, 6 runs (98 to 103 atoms): 262 to 781 s each on 16 vCPUs (AMD EPYC, Intel Xeon).", "r²SCAN response to a field in VASP, 4 runs (98 to 103 atoms): 1,046 to 3,095 s each on 16 vCPUs (AMD EPYC, Intel Xeon).", "r²SCAN+rVV10 force constants in VASP, 4 runs (98 to 103 atoms): 415 to 640 s each on 16 vCPUs (AMD EPYC, Intel Xeon).", "r²SCAN+rVV10 elastic constants in VASP, 6 runs (98 to 103 atoms): 731 to 1,365 s each on 16 vCPUs (AMD EPYC).", "HSE06 levels in VASP, 4 runs (98 to 103 atoms): 178 to 349 s each on 16 vCPUs (AMD EPYC, Intel Xeon).", "r²SCAN optical spectrum in VASP, 4 runs (98 to 103 atoms): 566 to 1,332 s each on 16 vCPUs (AMD EPYC, Intel Xeon)."]}